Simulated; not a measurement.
{"formula": "FeCo4Zn", "space_group": "Cmmm", "property": "magnetic ground state among collinear orders", "method": {"name": "r²SCAN", "program": "dft", "known_error": "On metals of V to Ni other than oxides and halides in our tests, it told rightly whether a magnet has a net moment or is an antiferromagnet in 82 of 96, made strong magnets' net moments 14% too large on average, and gave moments to 13 of 22 that have no magnetic order. Its competing phases and elements may have used any of our builds. Put on one zero, their energies agreed within 0.13 meV per atom in nine of ten, but about one magnetic run in fifty ended in another state."}, "notes": ["The moments are spins alone, and a site's is that within a sphere whose radius is about 0.4 of its atom's shortest bond.", "A label such as Co1 counts that element's sites, in the structure's order.", "Moments that are too large can reverse the polarisation's sign, as they do in iron.", "r²SCAN puts the magnetic metals Cr, Fe and Co too low in energy beside many of their compounds, so one that has been made can seem unstable, most of all where that element is among its competing phases.", "In our tests r²SCAN made most magnetic metals' net moments too large, a few by over half. A weak moment can be several times too large, and even a large one may not be real."], "caution": "Some of these results are doubtful; see the notes after them.", "structure": {"cell": {"a": 3.987, "b": 8.603, "c": 3.984}, "sites": [["Fe", "2a", 0, 0, 0], ["Co", "4i", 0, 0.3286, 0], ["Co", "4j", 0, 0.175, 0.5], ["Zn", "2c", 0.5, 0, 0.5]], "relaxed_in": "r²SCAN", "starting_structure": "a calculated one from the Alexandria database"}, "values": {"magnetic_order": "ferromagnetic", "kind_of_order_is_decided_in_this_method": true, "net_moment_μB_per_formula_unit": 10.05, "magnetisation_T": 1.72, "site_moments_μB": {"Fe": 2.98, "Co1": 1.91, "Co2": 1.96, "Zn": -0.07}, "spin_polarisation_at_fermi_level_percent": -60, "list_of_orders": [{"order": "parallel spins", "energy_meV_per_magnetic_atom": 0}, {"order": "spins opposed in none of the Co2–Co2 pairs at 2.37 Å, half of the Co1–Co2 pairs at 2.39 Å and none of the Co1–Co1 pairs at 2.95 Å", "energy_meV_per_magnetic_atom": 167}, {"order": "spins opposed in half of the Co2–Co2 pairs at 2.37 Å, none of the Co1–Co2 pairs at 2.39 Å and none of the Co1–Co1 pairs at 2.95 Å", "energy_meV_per_magnetic_atom": 181}, {"order": "spins opposed in all of the Co2–Co2 pairs at 2.37 Å, half of the Co1–Co2 pairs at 2.39 Å and none of the Co1–Co1 pairs at 2.95 Å", "energy_meV_per_magnetic_atom": 242}, {"order": "Co opposed to Fe", "energy_meV_per_magnetic_atom": 312}]}, "ground_state": {"method": "r²SCAN", "program": "dft", "energy_above_hull_meV_per_atom": 41}, "notes_on_the_results": {"notes": ["By their coarse meshes of k-points, the list's energies can be several meV off.", "The polarisation is averaged over about 0.1 eV, and is negative since it favours the minority spin.", "The crystal's relaxation moved far from the starting structure.", "This is the lowest state found from 31 collinear starts. The list's distances and energies, per Fe or Co atom, are from rougher runs with fewer k-points, on the structure relaxed from parallel spins. With the two compared states relaxed and with the full k-points, the best other state lies 149 meV per Fe or Co atom higher. The list leaves out further states, from +198 up."]}}